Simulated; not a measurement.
{"material": "ScAs on AlP(110)", "family": "semiconductors under one contact", "design": {"semiconductor": "AlP", "face": "(110)", "contact": "ScAs"}, "name": "ScAs on AlP(110)", "semiconductor": "AlP", "semiconductor_face": "(110)", "contact": "ScAs", "contact_structure": "rock salt", "contact_space_group": "Fm-3m", "spin": "none, so any magnetic order is left out", "terminating_element": null, "segregated_element": null, "method": "Periodic cells of alternating semiconductor and contact, each with two interfaces and its own orientation of the contact, which takes the strain. The learned potential PET-MAD chose each cell's endings and arrangement. Our DFT code then relaxed all but the semiconductor's middle in r²SCAN (PAW, 480 eV). A barrier joins r²SCAN's Fermi level to the bulk's HSE06 band edges through the electrostatic potential in that middle, with spin–orbit coupling in the valence edge. It and the interface energy are means of the cell's two interfaces. The interface energy is against the bulk semiconductor and the strained contact, whose strain energy is the learned potential's, at the chemical potentials given, which are in the middle of any range that is left free, and against the pure element for any added atoms. That with no reservoir has each cell at the potentials that favour it least, of those that the two crystals allow. A relaxation has settled once its forces are under 0.12 eV/Å and the next step promises under 0.03 eV, or once they are under 0.35 eV/Å and two steps have gained under 0.03 eV.", "check_against_measurements": {"summary": "The calculated electron barriers were compared with 84 published values, for cleanly laid metals and a few silicides on 16 semiconductors, and their difference between two semiconductors under one contact was 0.42 eV off (root mean square), or 0.38 eV without two partly finished cases. Diamond, SiC, GaN and ZnO were then set aside, as their barriers had been 0.6 to 1.2 eV off in separate checks of changing the contact, and on the other eleven it was 0.30 eV off, against 0.58 eV for predicting none, with barriers that were 0.16 eV too low on average, and nearly 0.4 eV on ZnS, ZnTe and CdTe. The difference between two contacts on one III–V crystal was worse than predicting none, and so was that between two nitrides or other such compounds on Si or Ge. On Ge, counting a later comparison, six of the seven contacts that were calculated under 0.35 eV measure 0.49 to 0.60. The ordered alloys, InAs, GaSb, AlSb, AlP, BP, BAs, BeTe, CdSe, the polar faces of CdS, compound contacts on any of these but Si and Ge, hole barriers, interface energies and the effect of changing the face are unchecked.", "properties": {"electron barrier": {"bar": "missed, with an error in a change of 0.42 eV, against a bar of 0.40 and 1.50 for predicting no change, once two partly finished cases are counted", "least_change_taken_as_resolved": "0.45 eV"}}, "failed": {"a barrier's change between two contacts on one III–V crystal": "an error in a change of 0.22 eV, against a bar of 0.40 and 0.17 for predicting no change", "a barrier's change between two nitrides or other such compounds on Si or Ge": "an error in a change of 0.36 eV, against a bar of 0.40 and 0.26 for predicting no change"}}, "notes": ["with one cell, the barrier is that of the arrangement found, and another search could give a different one", "arsenic's chemical potential is against its layers as r²SCAN relaxed them, which lie much further apart than in grey arsenic", "every interface is clean and at 0 K; the search lets the outer 3 to 4 Å of each crystal mix, which for a reactive metal can take up most or all of the contact, as that may be only 11 Å thick", "the search is short and can miss the lowest arrangement, and the barriers have no image lowering or band bending", "the k-mesh is shifted to leave out the zone's centre, so states at a band's very edge aren't sampled; a negative barrier means that the Fermi level lies in the band, and its size is rough", "VASP supplied the band edges' small steps from the k-mesh to the true extrema, and the spin–orbit shift"], "caution": "Some of these results are doubtful; see the notes after them.", "electron_barrier_eV": 0.96, "hole_barrier_eV": 1.29, "hse06_band_gap_eV": 2.26, "interface_energy_J_per_m2": 0.29, "interface_energy_with_no_reservoir_J_per_m2": 1.18, "values_are": "means over the cells", "cells_without_a_result": 0, "barrier_standard_error_eV": 0.14, "barrier_standard_error_is": "from the 0.14 eV by which such a contact's cells usually scatter", "chemical_potentials_against_the_elements_eV": {"Al": -0.75, "P": -0.75, "Sc": -1.61, "As": -1.61}, "cells": [{"contact_face": "(110)", "contact_strains_percent": [-0.1, -0.1], "area_angstrom2": 42.3, "formula": "Al26As12P28Sc14", "electron_barrier_eV": 0.96, "hole_barrier_eV": 1.29, "interface_energy_J_per_m2": 0.29, "k_mesh": [4, 4, 1], "largest_force_eV_per_angstrom": 0.031, "relaxation_settled": true, "thickest_mixed_layer_angstrom": 0.0, "contact_atoms": 26, "contact_atoms_over_3.6_angstrom_from_the_semiconductors": 18, "structure_from_the_learned_potential": {"lattice_angstrom": [[3.869, 5.472, 0.0], [-3.869, 5.472, 0.0], [-0.028, -5.437, 39.059]], "species": ["As", "As", "Sc", "Sc", "Sc", "Sc", "As", "As", "P", "P", "Al", "Al", "Al", "Al", "P", "P", "P", "P", "Al", "Al", "Al", "Al", "P", "P", "Al", "P", "Al", "P", "Al", "P", "Al", "P", "Al", "P", "Al", "P", "Al", "P", "Al", "P", "Al", "P", "Al", "P", "Al", "P", "Al", "P", "Al", "P", "Al", "P", "P", "P", "Al", "Al", "Al", "Al", "P", "P", "P", "P", "Sc", "Sc", "Sc", "Sc", "As", "As", "Sc", "Sc", "As", "As", "Sc", "Sc", "As", "As", "Sc", "Sc", "As", "As"], "cartesian_positions_angstrom": [[1.953, 7.296, -17.621], [-1.916, 7.296, -17.621], [-1.914, 4.571, -17.596], [1.955, 4.571, -17.596], [0.017, 7.304, -15.729], [0.017, 1.832, -15.729], [0.018, 9.985, -15.696], [0.018, 4.513, -15.696], [1.95, 6.927, -13.65], [-1.919, 6.927, -13.65], [0.016, 5.452, -13.457], [0.016, 10.923, -13.457], [1.947, 8.19, -11.656], [-1.923, 8.191, -11.656], [0.012, 4.083, -11.567], [0.012, 9.555, -11.567], [1.944, 6.848, -9.692], [-1.925, 6.847, -9.692], [0.009, 5.484, -9.652], [0.009, 10.956, -9.652], [-1.928, 8.211, -7.747], [1.941, 8.211, -7.746], [0.006, 9.578, -7.732], [0.007, 4.106, -7.732], [-3.866, 5.476, -5.799], [-1.931, 6.844, -5.81], [0.003, 5.476, -5.799], [1.938, 6.843, -5.81], [1.935, 2.736, -3.869], [0.0, 9.576, -3.869], [1.935, 8.208, -3.869], [0.0, 4.104, -3.869], [-3.869, 5.472, -1.935], [-1.935, 6.84, -1.935], [0.0, 5.472, -1.935], [1.935, 6.84, -1.935], [1.935, 2.736, 0.0], [0.0, 9.576, 0.0], [-1.935, 2.736, 0.0], [0.0, 4.104, 0.0], [-3.869, 5.472, 1.935], [-1.935, 6.84, 1.935], [0.0, 5.472, 1.935], [1.935, 6.84, 1.935], [-1.935, 8.208, 3.869], [0.0, 9.576, 3.869], [-1.935, 2.736, 3.869], [0.0, 4.104, 3.869], [-3.873, 5.48, 5.792], [-1.938, 6.843, 5.813], [-0.004, 5.48, 5.792], [1.932, 6.843, 5.813], [-0.007, 4.081, 7.708], [-0.007, 9.552, 7.708], [1.927, 8.183, 7.774], [-1.942, 8.183, 7.774], [-0.008, 10.888, 9.626], [-0.008, 5.416, 9.626], [-1.941, 6.909, 9.758], [1.928, 6.909, 9.758], [-0.007, 10.033, 11.813], [-0.007, 4.561, 11.813], [-0.008, 1.913, 11.792], [-0.008, 7.385, 11.792], [-1.941, 4.605, 13.599], [1.929, 4.605, 13.599], [1.927, 7.333, 13.677], [-1.942, 7.333, 13.677], [-0.006, 1.862, 15.619], [-0.006, 7.334, 15.619], [-0.007, 4.597, 15.608], [-0.007, 10.069, 15.608], [1.928, 4.597, 17.546], [-1.941, 4.597, 17.546], [1.927, 7.333, 17.552], [-1.942, 7.333, 17.552], [-0.007, 1.86, 19.486], [-0.007, 7.332, 19.486], [-0.008, 4.595, 19.493], [-0.008, 10.067, 19.493]]}, "structure_relaxed_in_r2scan": {"lattice_angstrom": [[3.869, 5.472, 0.0], [-3.869, 5.472, 0.0], [-0.018, -5.437, 39.025]], "species": ["As", "As", "Sc", "Sc", "Sc", "Sc", "As", "As", "P", "P", "Al", "Al", "Al", "Al", "P", "P", "P", "P", "Al", "Al", "Al", "Al", "P", "P", "Al", "P", "Al", "P", "Al", "P", "Al", "P", "Al", "P", "Al", "P", "Al", "P", "Al", "P", "Al", "P", "Al", "P", "Al", "P", "Al", "P", "Al", "P", "Al", "P", "P", "P", "Al", "Al", "Al", "Al", "P", "P", "P", "P", "Sc", "Sc", "Sc", "Sc", "As", "As", "Sc", "Sc", "As", "As", "Sc", "Sc", "As", "As", "Sc", "Sc", "As", "As"], "cartesian_positions_angstrom": [[1.948, 7.305, -17.616], [-1.921, 7.305, -17.616], [-1.921, 4.576, -17.603], [1.948, 4.576, -17.603], [0.013, 7.327, -15.743], [0.013, 1.855, -15.743], [0.013, 9.997, -15.701], [0.013, 4.525, -15.701], [1.944, 6.91, -13.643], [-1.925, 6.91, -13.643], [0.01, 5.448, -13.457], [0.01, 10.92, -13.457], [1.943, 8.191, -11.665], [-1.926, 8.191, -11.665], [0.008, 4.08, -11.568], [0.008, 9.552, -11.568], [1.941, 6.848, -9.697], [-1.928, 6.848, -9.697], [0.006, 5.482, -9.661], [0.006, 10.954, -9.661], [-1.93, 8.208, -7.754], [1.939, 8.208, -7.754], [0.004, 9.578, -7.737], [0.004, 4.106, -7.737], [-3.867, 5.474, -5.803], [-1.932, 6.845, -5.811], [0.002, 5.474, -5.803], [1.937, 6.845, -5.811], [1.935, 2.736, -3.869], [0.0, 9.576, -3.869], [1.935, 8.208, -3.869], [0.0, 4.104, -3.869], [-3.869, 5.472, -1.935], [-1.935, 6.84, -1.935], [0.0, 5.472, -1.935], [1.935, 6.84, -1.935], [1.935, 2.736, 0.0], [0.0, 9.576, 0.0], [-1.935, 2.736, 0.0], [0.0, 4.104, 0.0], [-3.869, 5.472, 1.935], [-1.935, 6.84, 1.935], [0.0, 5.472, 1.935], [1.935, 6.84, 1.935], [-1.935, 8.208, 3.869], [0.0, 9.576, 3.869], [-1.935, 2.736, 3.869], [0.0, 4.104, 3.869], [-3.87, 5.477, 5.8], [-1.936, 6.844, 5.816], [-0.001, 5.477, 5.8], [1.934, 6.844, 5.816], [-0.002, 4.075, 7.713], [-0.002, 9.547, 7.713], [1.932, 8.18, 7.787], [-1.937, 8.18, 7.787], [-0.003, 10.882, 9.634], [-0.003, 5.41, 9.634], [-1.938, 6.894, 9.762], [1.931, 6.894, 9.762], [-0.005, 10.043, 11.817], [-0.005, 4.571, 11.817], [-0.005, 1.94, 11.804], [-0.005, 7.412, 11.804], [-1.939, 4.62, 13.609], [1.93, 4.62, 13.609], [1.93, 7.346, 13.668], [-1.94, 7.346, 13.668], [-0.005, 1.87, 15.615], [-0.005, 7.342, 15.615], [-0.005, 4.604, 15.593], [-0.005, 10.076, 15.593], [1.93, 4.605, 17.525], [-1.94, 4.605, 17.525], [1.929, 7.34, 17.538], [-1.94, 7.34, 17.538], [-0.005, 1.868, 19.46], [-0.005, 7.34, 19.46], [-0.005, 4.603, 19.473], [-0.005, 10.074, 19.473]]}}], "notes_on_the_results": {"notes": ["in cell 1 the two interfaces together are rich in the semiconductor's anions, as the search could choose among a face's endings and add atoms; a real contact with fewer to draw on could have another barrier", "the search could add or remove atoms at the chemical potentials given, as if from a reservoir, and the interface energy includes what that gained; had the two crystals been their only source, with pure elements left over, the same cells would give 1.18 J/m², or less if those elements reacted in turn"]}, "run_times": ["structure search with the learned potential PET-MAD, 4 runs (80 to 164 atoms): 428 to 775 s each on 16 vCPUs (AMD EPYC).", "r²SCAN relaxation in our DFT code (80 atoms): 42 s on 16 vCPUs (Intel Xeon).", "r²SCAN single point in our DFT code (80 atoms): 91 s on 16 vCPUs (Intel Xeon)."]}